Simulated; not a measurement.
{"formula": "TaHSeS", "space_group": "R3m", "property": "effective masses", "method": {"name": "r²SCAN+rVV10 without spin–orbit coupling or phonons, as the bare bands' conductivity masses, averaged over each edge's carriers at 300 K", "program": "The DFT code and BoltzTraP2 26.3.1", "known_error": "In our tests against HSE06 with spin–orbit coupling, r²SCAN's mean masses were 8% off for the electrons of 12 semiconductors and 13% off for the holes of nine, which were mostly too light."}, "notes": ["A carrier's mass is the harmonic mean over directions.", "The distance to the next band is the least at one k-point, among the states within 0.1 eV of the edge.", "Spin–orbit coupling on its heavy atoms can change the masses markedly.", "Coordinates of k are in the reciprocal axes of the conventional cell.", "The remaining notes are on the crystal's structure and ground state.", "The gap in r²SCAN+rVV10 is typically 20 to 30% too narrow, by our tests.", "With spin–orbit coupling a gap in r²SCAN+rVV10 is usually too narrow, so it needn't be nearer the real one than the gap without."], "structure": {"cell": {"a": 3.373, "c": 19.578}, "sites": [["Ta", "3a", 0, 0, 0], ["H", "3a", 0, 0, 0.3365], ["Se", "3a", 0, 0, 0.7574], ["S", "3a", 0, 0, 0.5852]], "relaxed_in": "r²SCAN+rVV10", "starting_structure": "a calculated one from the Alexandria database"}, "values": {"electron_mass_mₑ": 0.64, "electron_masses_by_direction_mₑ": {"in the ab plane": 0.68, "along c": 0.58}, "electron_density_of_states_mass_mₑ": 2.1, "effective_density_of_conduction_states_at_300_K_per_cm3": 7.4e+19, "conduction_bottom_at": "near k = (0.17, 0.17, 0)", "distance_to_the_next_conduction_band_eV": 0.76, "hole_mass_mₑ": 0.76, "hole_masses_by_direction_mₑ": {"in the ab plane": 0.64, "along c": 1.2}, "hole_density_of_states_mass_mₑ": 2.6, "effective_density_of_valence_states_at_300_K_per_cm3": 1e+20, "valence_top_at": "near k = (0, 0.07, 1.47)", "distance_to_the_next_valence_band_eV": 0.67}, "ground_state": {"method": "r²SCAN+rVV10", "program": "dft", "energy_above_hull_meV_per_atom": 1, "magnetic_order": "none"}, "run_times": {"this_property": ["r²SCAN+rVV10 single point with band energies, 6 runs (4 atoms, 196 k-points): from 6 s (bands at 261 k-points) to 15 s (bands at 286 k-points) on 4 vCPUs (Intel Xeon), summing to 65 s.", "BoltzTraP2, band interpolation and Boltzmann transport (4 atoms, 2 bands, 605 irreducible k-points): 12 s on 4 vCPUs (AMD EPYC).", "Together these used 5.1 vCPU-minutes."]}}